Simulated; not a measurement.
{"formula": "CuIn3P2Te2", "space_group": "P-4m2", "property": "point defect", "of": {"defect": "O on P's site"}, "method": {"name": "HSE06 supercell at one k-point, with the atoms held where r²SCAN+rVV10 left them after a search in PBEsol, and corrected for its size", "program": "VASP 6.6.1, with our DFT code for the band gap and the permittivities, our DFT code for the step to the valence-band top, and pydefect 0.10.1 for the correction", "known_error": "Twenty donors' levels were 0.13 eV from measured ones on average, but the eight deeper than 0.1 eV were 0.3 off and the worst 1.2. Any check of this hybrid's levels against measurement, here or in the notes, used r²SCAN's step from the supercell's highest filled level to the valence-band top. None was repeated with the hybrid's own step, which is used here. That step is calculated in our DFT code, and is taken to be the same in VASP."}, "notes": ["Only the nearest neighbours are listed, so longer bonds may be left out.", "The remaining notes are on the crystal's structure and ground state.", "The ground state's two gaps alone don't show whether spin–orbit coupling has inverted the bands.", "r²SCAN+rVV10 puts Cu's and Ag's filled d levels too high, so such a compound's gap is typically 0.6 to 1.1 eV too narrow, and can close.", "With spin–orbit coupling a gap in r²SCAN+rVV10 is usually too narrow, unless the bands are inverted, so it needn't be nearer the real one than the gap without."], "caution": "Some of these results are doubtful; see the notes after them.", "values": {"host_band_gap_eV": 0.8, "stable_charges": [0, -1], "further_charges_may_be_stable": true, "transition_levels": [{"charges": "0/-1", "above_valence_band_eV": null, "below_conduction_band_eV": null}]}, "structure": {"cell": {"a": 4.262, "c": 12.137}, "sites": [["Cu", "1a", 0, 0, 0], ["In", "1d", 0, 0, 0.5], ["In", "2f", 0.5, 0.5, 0.2639], ["P", "2g", 0, 0.5, 0.3817], ["Te", "2g", 0, 0.5, 0.8845]], "relaxed_in": "r²SCAN+rVV10", "starting_structure": "a calculated one, made by putting other elements into a structure from the Materials Project or the Crystallography Open Database and relaxing it with the learned potential PET-OMat"}, "ground_state": {"method": "r²SCAN+rVV10", "program": "our DFT code", "energy_above_hull_meV_per_atom": 12, "magnetic_order": "none"}, "notes_on_the_results": {"notes": ["Charges from +1 to −1 were calculated, in a supercell of 48 atoms whose images lie 9.5 Å apart. There, at one mean-value k-point, away from Γ, VASP relaxed ten defect structures with PBEsol, and then, with r²SCAN+rVV10, the best at each charge that the defect held. A relaxation stops, often at its first step in the second functional, once it is predicted to gain under 4 meV more in the first or 8 meV in the second, and that gain is counted. One that runs out of steps may have up to 50 meV left. The size correction (after Kumagai and Oba) uses a static permittivity of 12.0 to 12.2 by axis, from our DFT code's perturbation theory with r²SCAN. That functional gives this crystal a direct gap of only 0.32 eV, so the permittivity is a rough one, from a coarse k-mesh that avoids the points of high symmetry.", "VASP then ran HSE06 on three of the defect's structures and on the perfect cell, with the atoms held. Those are the states that were stable in r²SCAN or might become so, and the hybrid hasn't tested any other charge. The valence-band top is the perfect cell's highest level, moved by HSE06's own step from its k-point to the true top, and the gap of 0.8 eV is HSE06's by our DFT code. These values leave out spin–orbit coupling, which narrows the ground state's gap by 0.12 eV. The step from the perfect cell's highest filled level to the valence-band top is 0.20 eV, by two HSE06 runs in our DFT code on r²SCAN+rVV10's structures: the perfect supercell at its one k-point, and the crystal's own cell on a k-mesh. Having only one k-point shifts that level, usually downwards through the exact exchange, and counting the step from it cancels that error.", "A carrier is widely spread in the hybrid. In so small a cell its exchange with itself and the size correction then make its level too deep, so that isn't settled. In our tests such acceptors came out 0.15 to 0.35 eV deeper than measured.", "A charge of +1 isn't counted, since its last carriers are probably the band's own, which only so small a cell holds near the defect.", "As the Fermi level rises through the gap, the defect's charge seems to go from +1 to 0, then −1. (+1/0) isn't settled, and came out 0.32 eV above the valence-band top and 0.48 eV below the conduction-band bottom. (0/−1) isn't settled, and came out 0.61 eV above the valence-band top and 0.19 eV below the conduction-band bottom.", "Counting from the valence-band top, the study from r²SCAN+rVV10's energies, in the same gap, has (0/−1) at 0.23 eV.", "At a charge of +1, it has 4 In at 2.32 to 2.35 Å, where P had 4 In at 2.57 Å. At a charge of 0, with one unpaired electron and 39% of the atoms' spin on four In, it has 4 In at 2.29 Å, where P had 4 In at 2.57 Å. At a charge of −1, it has 4 In at 2.25 to 2.28 Å, where P had 4 In at 2.57 Å.", "At a charge of +1 a carrier has a wide orbital, which in so small a cell gains up to 0.10 eV too much by exchange with itself, so it may be bound that much less."]}, "run_times": {"this_property": ["Our DFT code, r²SCAN single point, 2 runs (8 atoms): 10 s (50 k-points) and 14 s (243 k-points) on 4 vCPUs (AMD EPYC).", "Our DFT code, r²SCAN single point with band energies, 4 runs (8 atoms): from 10 s (147 k-points, bands at 4 k-points) to 25 s (100 k-points, bands at 78 k-points) on 4 vCPUs (AMD EPYC), summing to 58 s.", "Our DFT code, HSE06 single point with band energies (8 atoms, 147 k-points, bands at 3 k-points): 2.2 min on 16 vCPUs (AMD EPYC).", "Our DFT code, HSE06 single point (8 atoms, 147 k-points): 69 s on 16 vCPUs (AMD EPYC).", "Our DFT code, r²SCAN DFPT permittivity and Born charges with their ground state (8 atoms, 36 k-points): 4.1 min on 4 vCPUs (AMD EPYC).", "Our DFT code, r²SCAN DFPT Γ-point phonons with their ground state (8 atoms, 36 k-points): 12 min on 4 vCPUs (AMD EPYC).", "pydefect, finite-size charge corrections, 12 runs: 2 to 3 s each on 4 vCPUs (AMD EPYC), summing to 33 s.", "Our DFT code, HSE06 single point of the perfect supercell for the step to the valence-band top (48 atoms, 1 k-point): 31 s on 16 vCPUs (Intel Xeon).", "Our DFT code, HSE06 single point with band edges for the step to the valence-band top (8 atoms, 72 k-points): 11 s on 16 vCPUs (Intel Xeon).", "Its runs, timed or not, include those on the perfect crystal, and the semilocal search for the defect's structures."]}}